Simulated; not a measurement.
{"formula": "RbAuBr2Cl2", "space_group": "C2/c", "property": "spin–orbit splittings at the band edges", "method": {"name": "r²SCAN with spin–orbit coupling", "program": "dft", "known_error": "In our tests on 11 semiconductors with no atom heavier than tellurium, r²SCAN's split-off energies were typically 5% under the measured ones (in Carrier and Wei, arXiv:cond-mat/0403409), while its gaps are usually too narrow, and its spin splittings have had only one test against measurement (Sakano et al., arXiv:1205.3005)."}, "notes": ["The bands, and so the gap, were made self-consistent with spin–orbit coupling, with no atom moved.", "The crystal has an inversion, which with time reversal keeps every level twofold, so no band's spins are split.", "Coordinates of k are in the reciprocal axes of the conventional cell.", "The remaining notes are on the crystal's structure and ground state.", "In our tests on compounds of Rh, Ir, Pd, Pt or Au with oxygen or a halogen, the gap in r²SCAN+rVV10 was typically 30 to 50% narrower than HSE06's, which may itself be too wide."], "structure": {"cell": {"a": 12.636, "b": 5.881, "c": 9.867, "beta": 103}, "sites": [["Rb", "4e", 0, 0.22, 0.25], ["Au", "4c", 0.25, 0.25, 0], ["Br", "8f", 0.23, 0.0715, 0.6517], ["Cl", "8f", 0.0639, 0.2735, 0.9317]], "relaxed_in": "r²SCAN+rVV10", "starting_structure": "a calculated one, made by putting other elements into a structure from the Materials Project or the Crystallography Open Database and relaxing it with the learned potential PET-OMat"}, "values": {"r²SCAN_gap_without_the_coupling_eV": 1.65, "r²SCAN_gap_with_the_coupling_eV": 1.61, "valence_top_at": "near k = (0.23, 0.4, 0.29)", "conduction_bottom_at": "zone-boundary point k = (1, 0, 0)", "valence_spin_splitting_meV": 0, "valence_spin_splitting_coefficient_α_eV_Å": 0, "conduction_spin_splitting_meV": 0, "conduction_spin_splitting_coefficient_α_eV_Å": 0}, "ground_state": {"method": "r²SCAN+rVV10", "program": "dft", "energy_above_hull_meV_per_atom": 0, "magnetic_order": "none"}, "notes_on_the_results": {"notes": ["Without the coupling, neither edge is a threefold level that lies clear of the other bands, so no split-off energy is given."]}, "run_times": {"this_property": ["r²SCAN single point, 2 runs (12 atoms): 16 s (30 k-points) and 30 s (120 k-points) on 4 vCPUs (Intel Xeon).", "r²SCAN single point with band energies, 2 runs (12 atoms, 30 k-points): 14 s (bands at 49 k-points) and 16 s (bands at 74 k-points) on 16 vCPUs (Intel Xeon).", "r²SCAN+SOC single point with band energies (12 atoms, 30 k-points, with a search for the band edges over many further k-points): 19 s on 16 vCPUs (Intel Xeon).", "Together these used 16 vCPU-minutes."]}}